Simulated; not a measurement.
{"formula": "Tl2TbErSe4", "space_group": "P2/m", "property": "band gap", "method": {"name": "HSE06, without phonons or spin–orbit coupling, but for the values that name the coupling", "program": "our DFT code", "known_error": "In our tests on six semiconductors with 4f electrons in the core, HSE06's gap was narrower than the measured one, mostly an edge of absorption, by 0.35 eV on average and by up to 0.6."}, "notes": ["HSE06's band edges were sought on its k-mesh, at points where the ground state's bands lie at or near their edges, and where its own levels pointed to a narrower gap. So a place that symmetry doesn't fix is usually taken from those bands, and is only rough.", "Real 4f levels can lie within the gap, and absorb light below it.", "Coordinates of k are in the reciprocal axes of the conventional cell.", "The remaining notes are on the crystal's structure and ground state.", "Tb and Er are calculated as trivalent, with their 4f electrons held in the core, so those moments and levels are left out. Their PAW files are pslibrary's, regenerated with an added f projector that was set by agreement with VASP.", "The ground state's values with spin–orbit coupling are our DFT code's without it, plus the changes that VASP finds in r²SCAN, since our DFT code can't add it with our PAW files that hold 4f electrons in the core."], "caution": "The crystal's structure or ground state is in some doubt; see the notes after the results.", "structure": {"cell": {"a": 7.135, "b": 4.119, "c": 8.055, "beta": 107.17}, "sites": [["Tl", "1a", 0, 0, 0], ["Tl", "1e", 0.5, 0.5, 0], ["Tb", "1f", 0, 0.5, 0.5], ["Er", "1g", 0.5, 0, 0.5], ["Se", "2m", 0.2384, 0, 0.7061], ["Se", "2n", 0.2682, 0.5, 0.2954]], "relaxed_in": "r²SCAN+rVV10", "starting_structure": "a calculated one from the Alexandria database"}, "values": {"band_gap_eV": 1.66, "gap_type": "indirect", "valence_top_at": "zone-boundary point k = (0, 0, 0.5)", "conduction_bottom_at": "near k = (0.5, 0.46, −0.5)", "least_direct_gap_eV": 1.81, "least_direct_gap_at": "zone-boundary point k = (0, 0, 0.5)", "band_gap_with_spin_orbit_eV": 1.54, "least_direct_gap_with_spin_orbit_eV": 1.76}, "ground_state": {"method": "r²SCAN+rVV10", "program": "our DFT code", "energy_above_hull_meV_per_atom": 1, "band_gap_eV": 1.4, "band_gap_with_spin_orbit_eV": 1.28, "magnetic_order_without_4f_moments": "none"}, "notes_on_the_results": {"notes": ["The gap with spin–orbit coupling is HSE06's, less the 0.12 eV that the coupling takes from the gap in VASP's r²SCAN on this structure. That is only an estimate, and may be too wide, since VASP's band edges weren't searched for. The least direct gap with it is estimated in the same way. The coupling can't be added in our DFT code, since our PAW files with 4f electrons in the core are only scalar-relativistic.", "The remaining notes are on the crystal's structure and ground state.", "The ground state's band edges weren't searched for again with spin–orbit coupling, so its gap with that may be too wide."]}, "run_times": {"this_property": ["Our DFT code, HSE06 single point with band energies (8 atoms, 72 k-points, bands at 4 k-points): 86 s on 16 vCPUs (AMD EPYC)."]}}